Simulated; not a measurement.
{"series": "recombinative desorption, as the crystal changes (reaction: Cl* + H* → HCl(g); face: (001)-2×1; cover of the other sites: H; site: two neighbouring top atoms that aren't dimerised, of which only the first reacts; strain: strained by −3.0% in its plane)", "what_changes": "the crystal", "about": "These values are gathered from the members' own records, and the series may have further members that aren't given here. A pair of members is compared in the methods that have both. The methods disagree on it if two put it in opposite orders, each by more than any stated margin, and it's otherwise too close to tell if one is within that margin. Signs are counted likewise. A percentage is null where the mean size is within the margin. Agreement between methods doesn't show that they're right.", "quantities": [{"quantity": "the barrier from the lowest earlier minimum on the surface to the saddle, in eV", "methods_and_checks": ["Plane-wave PAW DFT on slabs in the DFT code, with no zero-point terms. A learned potential proposed the structures, r²SCAN+rVV10 converged them, and any other method is a single point on those. This sort of step missed our check against measurements. Against 6 measured barriers to the desorption of H₂ from Si, Ge and diamond, and of HCl and HBr from Ge, with zero-point terms added and the lowest of our mechanisms for each, r²SCAN+rVV10 was off by 0.33 eV on average (15% of their mean size), and too high in 4. On the same structures the error was 0.34 eV (15%) in HSE06-D3(BJ), 0.43 eV (19%) in rev-vdW-DF2, 0.49 eV (21%) in RPBE. Of 8 differences over 0.3 eV between those cases, r²SCAN+rVV10 had the right sign in 8, and was off by 0.63 eV (39%) on average. Most of the references rest on desorption peaks with an assumed prefactor, and are uncertain by about 15%. The largest misses, on diamond, are each for one mechanism. RPBE has no dispersion term, so can put a state that dispersion binds, as it does a large adsorbed molecule, far too high. The methods' agreement is therefore also counted without it. A value “on a cluster” is a hybrid's on the slab, corrected to the named method on a cluster that is cut from it, and so isn't independent of that hybrid's."], "members": [{"member": "Ge, with both atoms from the first of two neighbouring top atoms that aren't dimerised (GeH–Cl and GeH–H)", "r²SCAN+rVV10": 1.85, "CCSD(T) on a cluster": 2.12, "HSE06-D3(BJ)": 1.95, "rev-vdW-DF2": 1.59, "RPBE": 1.55, "ωB97M-V": 2.16}, {"member": "Si, with both atoms from the first of two neighbouring top atoms that aren't dimerised (SiH–Cl and SiH–H)", "r²SCAN+rVV10": 2.58, "CCSD(T) on a cluster": 2.89, "HSE06-D3(BJ)": 2.61, "rev-vdW-DF2": 2.33, "RPBE": 2.21, "ωB97M-V": 2.89}], "agreement": {"margin": 0.03, "all methods but CCSD(T) on a cluster and RPBE": {"on_each_member's_sign": {"agree": 2, "disagree": 0}, "on_each_pair's_order": {"agree": 1, "disagree": 0}}, "all methods": {"on_each_member's_sign": {"agree": 2, "disagree": 0}, "on_each_pair's_order": {"agree": 1, "disagree": 0}}, "HSE06-D3(BJ) against r²SCAN+rVV10": {"on_each_member's_sign": {"agree": 2, "disagree": 0}, "on_each_pair's_order": {"agree": 1, "disagree": 0}, "mean_difference": 0.065, "mean_absolute_difference_as_percent_of_the_mean_size": 2.9, "mean_absolute_difference_in_changes_between_members_as_percent_of_their_mean_size": 9.6}, "rev-vdW-DF2 against r²SCAN+rVV10": {"on_each_member's_sign": {"agree": 2, "disagree": 0}, "on_each_pair's_order": {"agree": 1, "disagree": 0}, "mean_difference": -0.255, "mean_absolute_difference_as_percent_of_the_mean_size": 11.5, "mean_absolute_difference_in_changes_between_members_as_percent_of_their_mean_size": 1.4}, "ωB97M-V against r²SCAN+rVV10": {"on_each_member's_sign": {"agree": 2, "disagree": 0}, "on_each_pair's_order": {"agree": 1, "disagree": 0}, "mean_difference": 0.31, "mean_absolute_difference_as_percent_of_the_mean_size": 14.0, "mean_absolute_difference_in_changes_between_members_as_percent_of_their_mean_size": 0.0}, "CCSD(T) on a cluster against r²SCAN+rVV10": {"on_each_member's_sign": {"agree": 2, "disagree": 0}, "on_each_pair's_order": {"agree": 1, "disagree": 0}, "mean_difference": 0.29, "mean_absolute_difference_as_percent_of_the_mean_size": 13.1, "mean_absolute_difference_in_changes_between_members_as_percent_of_their_mean_size": 5.5}, "RPBE against r²SCAN+rVV10": {"on_each_member's_sign": {"agree": 2, "disagree": 0}, "on_each_pair's_order": {"agree": 1, "disagree": 0}, "mean_difference": -0.335, "mean_absolute_difference_as_percent_of_the_mean_size": 15.1, "mean_absolute_difference_in_changes_between_members_as_percent_of_their_mean_size": 9.6}}}, {"quantity": "the largest rise on the whole way from the reactants to the products, any desorption included, in eV", "methods_and_checks": ["Plane-wave PAW DFT on slabs in the DFT code, with no zero-point terms. A learned potential proposed the structures, r²SCAN+rVV10 converged them, and any other method is a single point on those. This sort of step missed our check against measurements. Against 6 measured barriers to the desorption of H₂ from Si, Ge and diamond, and of HCl and HBr from Ge, with zero-point terms added and the lowest of our mechanisms for each, r²SCAN+rVV10 was off by 0.33 eV on average (15% of their mean size), and too high in 4. On the same structures the error was 0.34 eV (15%) in HSE06-D3(BJ), 0.43 eV (19%) in rev-vdW-DF2, 0.49 eV (21%) in RPBE. Of 8 differences over 0.3 eV between those cases, r²SCAN+rVV10 had the right sign in 8, and was off by 0.63 eV (39%) on average. Most of the references rest on desorption peaks with an assumed prefactor, and are uncertain by about 15%. The largest misses, on diamond, are each for one mechanism. RPBE has no dispersion term, so can put a state that dispersion binds, as it does a large adsorbed molecule, far too high. The methods' agreement is therefore also counted without it. A value “on a cluster” is a hybrid's on the slab, corrected to the named method on a cluster that is cut from it, and so isn't independent of that hybrid's."], "members": [{"member": "Ge, with both atoms from the first of two neighbouring top atoms that aren't dimerised (GeH–Cl and GeH–H)", "r²SCAN+rVV10": 1.85, "CCSD(T) on a cluster": 2.12, "HSE06-D3(BJ)": 1.95, "rev-vdW-DF2": 1.59, "RPBE": 1.55, "ωB97M-V": 2.16}, {"member": "Si, with both atoms from the first of two neighbouring top atoms that aren't dimerised (SiH–Cl and SiH–H)", "r²SCAN+rVV10": 2.58, "CCSD(T) on a cluster": 2.89, "HSE06-D3(BJ)": 2.61, "rev-vdW-DF2": 2.33, "RPBE": 2.21, "ωB97M-V": 2.89}], "agreement": {"margin": 0.03, "all methods but CCSD(T) on a cluster and RPBE": {"on_each_member's_sign": {"agree": 2, "disagree": 0}, "on_each_pair's_order": {"agree": 1, "disagree": 0}}, "all methods": {"on_each_member's_sign": {"agree": 2, "disagree": 0}, "on_each_pair's_order": {"agree": 1, "disagree": 0}}, "HSE06-D3(BJ) against r²SCAN+rVV10": {"on_each_member's_sign": {"agree": 2, "disagree": 0}, "on_each_pair's_order": {"agree": 1, "disagree": 0}, "mean_difference": 0.065, "mean_absolute_difference_as_percent_of_the_mean_size": 2.9, "mean_absolute_difference_in_changes_between_members_as_percent_of_their_mean_size": 9.6}, "rev-vdW-DF2 against r²SCAN+rVV10": {"on_each_member's_sign": {"agree": 2, "disagree": 0}, "on_each_pair's_order": {"agree": 1, "disagree": 0}, "mean_difference": -0.255, "mean_absolute_difference_as_percent_of_the_mean_size": 11.5, "mean_absolute_difference_in_changes_between_members_as_percent_of_their_mean_size": 1.4}, "ωB97M-V against r²SCAN+rVV10": {"on_each_member's_sign": {"agree": 2, "disagree": 0}, "on_each_pair's_order": {"agree": 1, "disagree": 0}, "mean_difference": 0.31, "mean_absolute_difference_as_percent_of_the_mean_size": 14.0, "mean_absolute_difference_in_changes_between_members_as_percent_of_their_mean_size": 0.0}, "CCSD(T) on a cluster against r²SCAN+rVV10": {"on_each_member's_sign": {"agree": 2, "disagree": 0}, "on_each_pair's_order": {"agree": 1, "disagree": 0}, "mean_difference": 0.29, "mean_absolute_difference_as_percent_of_the_mean_size": 13.1, "mean_absolute_difference_in_changes_between_members_as_percent_of_their_mean_size": 5.5}, "RPBE against r²SCAN+rVV10": {"on_each_member's_sign": {"agree": 2, "disagree": 0}, "on_each_pair's_order": {"agree": 1, "disagree": 0}, "mean_difference": -0.335, "mean_absolute_difference_as_percent_of_the_mean_size": 15.1, "mean_absolute_difference_in_changes_between_members_as_percent_of_their_mean_size": 9.6}}}, {"quantity": "the reaction energy, in eV", "methods_and_checks": ["Plane-wave PAW DFT on slabs in the DFT code, with no zero-point terms. A learned potential proposed the structures, r²SCAN+rVV10 converged them, and any other method is a single point on those. This sort of step missed our check against measurements. Against 6 measured barriers to the desorption of H₂ from Si, Ge and diamond, and of HCl and HBr from Ge, with zero-point terms added and the lowest of our mechanisms for each, r²SCAN+rVV10 was off by 0.33 eV on average (15% of their mean size), and too high in 4. On the same structures the error was 0.34 eV (15%) in HSE06-D3(BJ), 0.43 eV (19%) in rev-vdW-DF2, 0.49 eV (21%) in RPBE. Of 8 differences over 0.3 eV between those cases, r²SCAN+rVV10 had the right sign in 8, and was off by 0.63 eV (39%) on average. Most of the references rest on desorption peaks with an assumed prefactor, and are uncertain by about 15%. The largest misses, on diamond, are each for one mechanism. RPBE has no dispersion term, so can put a state that dispersion binds, as it does a large adsorbed molecule, far too high. The methods' agreement is therefore also counted without it. A value “on a cluster” is a hybrid's on the slab, corrected to the named method on a cluster that is cut from it, and so isn't independent of that hybrid's."], "members": [{"member": "Ge, with both atoms from the first of two neighbouring top atoms that aren't dimerised (GeH–Cl and GeH–H)", "r²SCAN+rVV10": 1.42, "CCSD(T) on a cluster": 1.55, "HSE06-D3(BJ)": 1.44, "rev-vdW-DF2": 1.1, "RPBE": 0.74, "ωB97M-V": 1.55}, {"member": "Si, with both atoms from the first of two neighbouring top atoms that aren't dimerised (SiH–Cl and SiH–H)", "r²SCAN+rVV10": 2.35, "CCSD(T) on a cluster": 2.45, "HSE06-D3(BJ)": 2.34, "rev-vdW-DF2": 2.11, "RPBE": 1.69, "ωB97M-V": 2.45}], "agreement": {"margin": 0.03, "all methods but CCSD(T) on a cluster and RPBE": {"on_each_member's_sign": {"agree": 2, "disagree": 0}, "on_each_pair's_order": {"agree": 1, "disagree": 0}}, "all methods": {"on_each_member's_sign": {"agree": 2, "disagree": 0}, "on_each_pair's_order": {"agree": 1, "disagree": 0}}, "HSE06-D3(BJ) against r²SCAN+rVV10": {"on_each_member's_sign": {"agree": 2, "disagree": 0}, "on_each_pair's_order": {"agree": 1, "disagree": 0}, "mean_difference": 0.005, "mean_absolute_difference_as_percent_of_the_mean_size": 0.8, "mean_absolute_difference_in_changes_between_members_as_percent_of_their_mean_size": 3.2}, "rev-vdW-DF2 against r²SCAN+rVV10": {"on_each_member's_sign": {"agree": 2, "disagree": 0}, "on_each_pair's_order": {"agree": 1, "disagree": 0}, "mean_difference": -0.28, "mean_absolute_difference_as_percent_of_the_mean_size": 14.9, "mean_absolute_difference_in_changes_between_members_as_percent_of_their_mean_size": 8.6}, "ωB97M-V against r²SCAN+rVV10": {"on_each_member's_sign": {"agree": 2, "disagree": 0}, "on_each_pair's_order": {"agree": 1, "disagree": 0}, "mean_difference": 0.115, "mean_absolute_difference_as_percent_of_the_mean_size": 6.1, "mean_absolute_difference_in_changes_between_members_as_percent_of_their_mean_size": 3.2}, "CCSD(T) on a cluster against r²SCAN+rVV10": {"on_each_member's_sign": {"agree": 2, "disagree": 0}, "on_each_pair's_order": {"agree": 1, "disagree": 0}, "mean_difference": 0.115, "mean_absolute_difference_as_percent_of_the_mean_size": 6.1, "mean_absolute_difference_in_changes_between_members_as_percent_of_their_mean_size": 3.2}, "RPBE against r²SCAN+rVV10": {"on_each_member's_sign": {"agree": 2, "disagree": 0}, "on_each_pair's_order": {"agree": 1, "disagree": 0}, "mean_difference": -0.67, "mean_absolute_difference_as_percent_of_the_mean_size": 35.5, "mean_absolute_difference_in_changes_between_members_as_percent_of_their_mean_size": 2.2}}}]}